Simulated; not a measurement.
{"formula": "MgAl2Te4", "space_group": "I-4", "property": "electronic permittivity and Born charges", "method": {"name": "HSE06 perturbation theory, with the ions held, on the structure from r²SCAN+rVV10", "program": "dft", "known_error": "In our tests of HSE06 on 19 crystals without moments, the electronic permittivity was typically 2% from the measured one, and at worst 35% too low."}, "notes": ["Those differ slightly, which adds to the error of any difference between the runs, and can by itself fail a check.", "The indices and the reflectance, at normal incidence, hold well below the gap and above the vibrations, and the polarisability is by Clausius and Mossotti's relation. A single permittivity is a mean over directions, and the single index and the reflectance follow from the mean electronic permittivity. The principal indices are listed lowest first, and the birefringence is their spread.", "Tensors have x along a and y in the plane of a and b, and a Born tensor is that of the atom at its site's listed position, with a row for each direction of the field. An element's sites are numbered in the structure's order.", "The structure's stability wasn't tested in HSE06.", "The values leave out spin–orbit coupling.", "The remaining notes are on the crystal's structure and ground state.", "The gap in r²SCAN+rVV10 is typically 20 to 30% too narrow, by our tests.", "With spin–orbit coupling a gap in r²SCAN+rVV10 is usually too narrow, so it needn't be nearer the real one than the gap without."], "caution": "The crystal's structure or ground state is in some doubt; see the notes after the results.", "values": {"electronic_permittivity": 6.3, "refractive_index": 2.51, "principal_refractive_indices": [2.498, 2.498, 2.534], "birefringence": 0.037, "reflectance_below_the_gap": 0.185, "electronic_polarisability_Å3_per_formula_unit": 34.4, "electronic_permittivity_tensor": [[6.24, 0, 0], [0, 6.24, 0], [0, 0, 6.42]], "born_charges_e": [{"site": "Mg", "mean": 2.02, "tensor": [[2.14, -0.31, 0], [0.31, 2.14, 0], [0, 0, 1.8]]}, {"site": "Al1", "mean": 2.41, "tensor": [[2.33, 0.53, 0], [-0.53, 2.33, 0], [0, 0, 2.58]]}, {"site": "Al2", "mean": 2.38, "tensor": [[2.28, -0.33, 0], [0.33, 2.28, 0], [0, 0, 2.58]]}, {"site": "Te", "mean": -1.7, "tensor": [[-1.85, -0.3, -0.47], [-0.35, -1.52, 0.33], [-0.45, 0.34, -1.74]]}]}, "structure": {"cell": {"a": 6.194, "c": 11.756}, "sites": [["Mg", "2a", 0, 0, 0], ["Al", "2b", 0, 0, 0.5], ["Al", "2c", 0, 0.5, 0.25], ["Te", "8g", 0.23, 0.2462, 0.6359]], "relaxed_in": "r²SCAN+rVV10", "starting_structure": "a calculated one, made by putting other elements into a structure from the Materials Project or the Crystallography Open Database and relaxing it with the learned potential PET-OMat"}, "ground_state": {"method": "r²SCAN+rVV10", "program": "dft", "energy_above_hull_meV_per_atom": 0, "magnetic_order": "none"}, "notes_on_the_results": {"notes": ["The field's first k-mesh was too coarse, so HSE06's response is from a finer one.", "The remaining notes are on the crystal's structure and ground state.", "Learned potentials relaxed some other structures of this formula and put them higher, and DFT didn't calculate them, so one may still be lower."]}, "run_times": {"this_property": ["HSE06 single point (7 atoms, 16 k-points): 8 s on 16 vCPUs (AMD EPYC).", "HSE06 DFPT permittivity and Born charges with their ground state (7 atoms, 16 k-points): 5.2 min on 16 vCPUs (AMD EPYC).", "r²SCAN DFPT permittivity and Born charges with their ground state (7 atoms, 16 k-points): 50 s on 4 vCPUs (AMD EPYC).", "r²SCAN DFPT permittivity and Born charges with their ground state (7 atoms, 75 k-points, further k-points of its own for the field's response): 19 s on 16 vCPUs (AMD EPYC).", "HSE06 DFPT permittivity and Born charges with their ground state (7 atoms, 75 k-points, further k-points of its own for the field's response): 68 s on 32 vCPUs (AMD EPYC).", "Together these used 2.2 vCPU-hours."]}}